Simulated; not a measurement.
{"reaction": "[Sn(H₃SiO₄)(OH)₃(H₂O)₂] + H₄SiO₄ ⇌ [Sn(H₃SiO₄)₂(OH)₂(H₂O)₂] + H₂O", "what": "Exchange of hydroxide, oxide or water for H₄SiO₄, to give Sn(IV) with 2 × silicate, at a net charge of 0", "ligand": {"name": "silicate", "as_a_neutral_molecule": "H₄SiO₄", "SMILES_without_its_movable_protons,_and_with_its_donors_numbered": "[O-:1][Si]([O-:2])([O-:3])[O-:4]"}, "about": "An equilibrium in water at 25 °C and infinite dilution, of the sort that decides what wet etches, cleans and polishes dissolve and keep in solution. A complex here has one central atom, and is given in its lowest form found, with whatever number of bound waters that has. Ions and ligands are crossed to fill series, so many of these species would really precipitate, polymerise or react further, or form too slowly to be seen, and none of that is considered.", "series": ["Exchange of hydroxide, oxide or water for H₄SiO₄, to give M(IV) with 2 × silicate, at a net charge of 0", "Exchange of hydroxide, oxide or water for L, with a charge of 0, to give Sn(IV) with 2 × L, at a net charge of 0", "Exchange of hydroxide, oxide or water for H₄SiO₄, to give Sn(IV) with n × silicate, at a net charge of 0", "Exchange of hydroxide, oxide or water for H₄SiO₄, to give Sn(IV) with 2 × silicate, at a net charge of q"], "method": {"solvent": "There are two models of the water, both inside a continuum. The fuller one gives each solute 12 explicit outer waters, beyond any that are bound to its centre. The other has no outer waters. The continuum has no hydrogen bonds, and hydrates small or highly charged ions too weakly, so without outer waters a reaction that neutralises charge is often too favourable by many powers of ten.", "structures": "The learned potential OrbMol-v2, with a cheap continuum and corrections from DFT, searched the number of bound waters, the donors, the protons' places, the shape and the conformation. The lowest forms were then relaxed in B3LYP-D4 by PySCF, in C-PCM water with SMD's radii, with def2-SVP on H to F, def2-TZVP on heavier atoms (less the main groups' f functions), and diffuse functions on N, chalcogens and halogens. They were ranked by their free energy in ωB97M-V, the main method, less 8 kJ/mol for each bound water, which is our estimate of its gain from outer waters. The lowest was given outer waters, as were any close second and any likely form with one or two more bound waters, which may last only among outer ones. The lowest of those was then taken, by that method and the potential's vibrations, or by DFT's own where those were in doubt. It's used in every method. The model with no outer waters uses the form from which that cluster was begun, which needn't be its own lowest. Except under its clusters, a species is described below as it is with no outer waters.", "outer_waters": "The learned potential searched about 250 arrangements of the outer waters on that form, and B3LYP-D4 relaxed the whole of the likeliest cluster in which the solute keeps its protons and ligands. Its vibrations are from one-sided differences of DFT's forces, less the potential's estimate of their anharmonic error. A solute X has the chemical potential of X(H₂O)₁₂, less that of (H₂O)₁₂ at a twelfth of the liquid's concentration. One minimum so stands for the liquid's many arrangements. Bound waters may come off as it relaxes, which leaves more than 12 outer ones, and those further ones are subtracted at water's own chemical potential. The solute's conformation isn't searched again among the waters, so it may keep an inner hydrogen bond that they would really open. A free ligand, or an ion with only water's ligands, usually has the mean of two or three independent searches. Any CCSD(T) value with outer waters is ωB97M-V's, plus what CCSD(T) changes in the reaction without them, in which each proton is for this counted as H₃O⁺ less H₂O. There is none if a species has another form among the waters.", "free_energies": "All methods share the terms for nuclear motion: a rigid rotor with B3LYP-D4's unscaled harmonic vibrations, from differences of its forces, with Grimme's free-rotor entropy for modes under about 100 cm⁻¹. Small imaginary wavenumbers, which waters' nearly free turns often give, count as real. The terms include the spin's multiplicity and the symmetry number, which for a complex and its clusters is that of its donors on the nearest ideal polyhedron, halved if it's chiral and its ligand isn't. A linear complex has the whole molecule's, if that is larger. Other forms, conformers and orbital degeneracy aren't counted. Solutes are at 1 mol/L, and water is the pure liquid.", "energies": "Final energies are single points by PySCF, in the def2-TZVPD basis with density fitting, in SMD's continuum of water at 25 °C, with SMD18's radii for Br and I and at least 2 Å for each metal. Elements past Kr have def2's scalar-relativistic core potentials, and there is no other relativity, no spin–orbit coupling and no counterpoise correction. The second continuum is C-PCM, with 1.2 times the van der Waals radii (1.32 Å for H, and at least 2.4 Å for metals) and no surface tensions. The values in a vacuum are on the same structures. There most ions with two or more negative charges don't bind their last electrons, which only the basis holds in.", "water": "With outer waters, a water molecule's chemical potential is the step from (H₂O)₁₂ to (H₂O)₁₃, by the means of about 16 searches of each. Without them, it's that of one molecule in the continuum, at 55.34 mol/L.", "properties": "Charges, spins and Wiberg's bond orders are of ωB97M-V's orbitals in SMD, in intrinsic atomic orbitals that are built on the free atoms' Hartree–Fock orbitals. The frontier levels are that calculation's too, where the lowest empty one is often a diffuse state, and the dipole is about the centre of mass.", "tests": "Of 464 species that were searched again with twice the starts, 13 came out over 14 kJ/mol lower with outer waters, which is 2.5 powers of ten in a constant, and 13 as much higher. The largest fall was 25 kJ/mol. Of 925 searches of outer waters on ions that had several, 1 ended over 25 kJ/mol above their middle one, or the lower of two. Such a stray is left out, but wouldn't be noticed in a complex with a ligand, which nearly always has only one. In 189 reactions with no outer waters, ωB97M-V/def2-QZVPPD was 2.9 kJ/mol from the main method on average (4.2% of their free energies' mean size). In 189 reactions with no outer waters, ωB97M-V by Psi4 was 0.9 kJ/mol from the main method on average (1.3% of their free energies' mean size).", "runs": "The runs below include those on rival forms, whose warnings needn't apply to the forms that are used."}, "results": [{"model": "with 12 outer waters", "equation": "[Sn(H₃SiO₄)(OH)₃(H₂O)₂] + H₄SiO₄ ⇌ [Sn(H₃SiO₄)₂(OH)₂(H₂O)₂] + H₂O", "known_error": "We found too few measured constants of this sort to check it. As a rough guide, this is the check of our binding constants. Against 553 binding constants that were measured, or follow from measured constants, ωB97M-V's values with 12 outer waters were 2.5 powers of ten off on average (50% of their mean size), with a mean error of +1.8.", "scatter": "Independent searches of one solute's outer waters scatter by about 6 kJ/mol, which here is a standard deviation of about 1.5 in the value.", "log₁₀ K of exchange": {"ωB97M-V": 3.2, "PBE0-D3(BJ)": 2.4, "r²SCAN-D4": 1.8}, "agreement": "The 3 methods agree in sign, and span 1.4, or 44% of ωB97M-V's value. They share the structures and the model of the water, whose errors aren't in that spread."}, {"model": "with no outer waters", "equation": "[Sn(H₃SiO₄)(OH)₃(H₂O)₂] + H₄SiO₄ ⇌ [Sn(H₃SiO₄)₂(OH)₂(H₂O)₂] + H₂O", "known_error": "We found too few measured constants of this sort to check it. As a rough guide, this is the check of our binding constants. Against 553 binding constants that were measured, or follow from measured constants, ωB97M-V's values with no outer waters were 9.3 powers of ten off on average (185% of their mean size), with a mean error of +9.3.", "log₁₀ K of exchange": {"ωB97M-V": 2.9, "PBE0-D3(BJ)": 3.4, "r²SCAN-D4": 3.1, "LC-ωPBE-D3(BJ)": 3.6}, "agreement": "The 4 methods agree in sign, and span 0.7, or 24% of ωB97M-V's value. They share the structures and the model of the water, whose errors aren't in that spread.", "in_another_continuum": {"ωB97M-V in C-PCM": 3.3}}], "free_energy's_parts_kJ_per_mol": {"ωB97M-V energy in a vacuum": -19.2, "ωB97M-V SMD solvation": -24.1, "B3LYP-D4 nuclear motion, with spin and symmetry": 26.7, "total with no outer waters": -16.6, "ωB97M-V change to the model with outer waters": -1.9, "total with 12 outer waters": -18.5}, "species": [{"species": "[Sn(H₃SiO₄)(OH)₃(H₂O)₂]", "spin": "singlet", "coordination_number": 6, "shape": "distorted octahedral", "opposite_each_other": ["H₂O and OH", "H₂O and OH", "O of H₃SiO₄ and OH"], "bonds_to_the_centre": [{"donor": "O of H₃SiO₄", "B3LYP-D4_lengths_Å": [2.033], "ωB97M-V_bond_orders": [0.53]}, {"donor": "OH", "B3LYP-D4_lengths_Å": [2.017, 2.019, 2.046], "ωB97M-V_bond_orders": [0.62, 0.62, 0.56]}, {"donor": "H₂O", "B3LYP-D4_lengths_Å": [2.276, 2.277], "ωB97M-V_bond_orders": [0.27, 0.28]}], "ωB97M-V_charges_e": {"Sn": 1.97, "H₃SiO₄": -0.63, "H₂O, on average": 0.16, "OH, on average": -0.55}, "the_ligands'_movable_protons_are_on": {"O": 3}, "most_positive_proton": {"on": "O", "ωB97M-V_charge_e": 0.442, "B3LYP-D4_bond_length_Å": 0.973}, "ωB97M-V_levels_eV": {"highest filled": -10.896, "lowest empty": 0.203}, "ωB97M-V_dipole_D": 9.44, "ωB97M-V_SMD_solvation_energy_kJ_per_mol": -180.5, "B3LYP-D4_zero_point_energy_kJ_per_mol": 360.6, "symmetry_number": 1, "searched": {"relaxations by the learned potential": 660, "constitutions ranked by DFT": 34, "forms that DFT began to relax": 15}, "other_forms": [{"form": "[Sn(H₃SiO₄)(OH)₃(H₂O)]", "spin": "singlet", "shape": "trigonal bipyramidal", "donors": {"O of H₃SiO₄": 1, "OH": 3, "H₂O": 1}, "the_ligands'_movable_protons_are_on": {"O": 3}, "free_energy_above_it_with_no_outer_waters_kJ_per_mol": {"ωB97M-V": 9.0, "PBE0-D3(BJ)": 5.5, "r²SCAN-D4": 14.6, "LC-ωPBE-D3(BJ)": 4.2}}], "its_clusters_with_outer_waters": [{"hydrogen_bonds_given_to_the_outer_waters": 7, "hydrogen_bonds_taken_from_them": 6, "ωB97M-V_charge_on_them_e": 0.16, "B3LYP-D4_bonds_to_the_centre_Å": {"O of H₃SiO₄": [2.025], "OH": [2.035, 2.036, 2.058], "H₂O": [2.183, 2.242]}, "ωB97M-V_chemical_potential_less_that_with_no_outer_waters_kJ_per_mol": -20.2}]}, {"species": "H₄SiO₄", "spin": "singlet", "the_ligands'_movable_protons_are_on": {"O": 4}, "most_positive_proton": {"on": "O", "ωB97M-V_charge_e": 0.428, "B3LYP-D4_bond_length_Å": 0.969}, "ωB97M-V_most_negative_donor's_charge_e": -0.92, "ωB97M-V_levels_eV": {"highest filled": -11.719, "lowest empty": 0.585}, "ωB97M-V_dipole_D": 0.04, "ωB97M-V_SMD_solvation_energy_kJ_per_mol": -61.8, "B3LYP-D4_zero_point_energy_kJ_per_mol": 146.7, "symmetry_number": 2, "searched": {"relaxations by the learned potential": 176, "constitutions ranked by DFT": 1, "forms that DFT began to relax": 5}, "its_clusters_with_outer_waters": [{"hydrogen_bonds_given_to_the_outer_waters": 4, "hydrogen_bonds_taken_from_them": 5, "ωB97M-V_charge_on_them_e": 0.13, "ωB97M-V_chemical_potential_less_that_with_no_outer_waters_kJ_per_mol": 3.9}, {"hydrogen_bonds_given_to_the_outer_waters": 4, "hydrogen_bonds_taken_from_them": 5, "ωB97M-V_charge_on_them_e": 0.13, "ωB97M-V_chemical_potential_less_that_with_no_outer_waters_kJ_per_mol": 3.7}, {"hydrogen_bonds_given_to_the_outer_waters": 4, "hydrogen_bonds_taken_from_them": 5, "ωB97M-V_charge_on_them_e": 0.12, "ωB97M-V_chemical_potential_less_that_with_no_outer_waters_kJ_per_mol": 6.5}]}, {"species": "[Sn(H₃SiO₄)₂(OH)₂(H₂O)₂]", "spin": "singlet", "coordination_number": 6, "shape": "octahedral", "opposite_each_other": ["H₂O and O of H₃SiO₄", "H₂O and OH", "O of H₃SiO₄ and OH"], "bonds_to_the_centre": [{"donor": "O of H₃SiO₄", "B3LYP-D4_lengths_Å": [2.026, 2.034], "ωB97M-V_bond_orders": [0.53, 0.52]}, {"donor": "OH", "B3LYP-D4_lengths_Å": [2.007, 2.032], "ωB97M-V_bond_orders": [0.64, 0.58]}, {"donor": "H₂O", "B3LYP-D4_lengths_Å": [2.249, 2.256], "ωB97M-V_bond_orders": [0.31, 0.29]}], "ωB97M-V_charges_e": {"Sn": 1.98, "H₃SiO₄, on average": -0.62, "OH, on average": -0.53, "H₂O, on average": 0.16}, "the_ligands'_movable_protons_are_on": {"O": 6}, "most_positive_proton": {"on": "O", "ωB97M-V_charge_e": 0.445, "B3LYP-D4_bond_length_Å": 0.973}, "ωB97M-V_levels_eV": {"highest filled": -10.904, "lowest empty": 0.195}, "ωB97M-V_dipole_D": 18.88, "ωB97M-V_SMD_solvation_energy_kJ_per_mol": -235.6, "B3LYP-D4_zero_point_energy_kJ_per_mol": 453.6, "symmetry_number": 0.5, "searched": {"relaxations by the learned potential": 308, "constitutions ranked by DFT": 20, "forms that DFT began to relax": 9}, "B3LYP-D4_harmonic_wavenumbers_cm⁻¹": "12 40 49 83 109 117 122 127 139 156 159 171 174 179 192 193 212 220 231 243 255 258 262 291 297 302 319 326 332 355 368 381 402 418 434 471 494 498 532 567 665 684 691 748 774 787 800 809 846 860 869 872 880 903 923 932 952 968 1012 1058 1159 1564 1604 3226 3240 3421 3718 3767 3790 3794 3796 3798 3812 3813 3818", "B3LYP-D4_atoms_Å": "Sn 0.000 0.000 0.000; O -0.337 -1.744 0.976; Si 0.536 -3.008 1.445; O 1.671 -3.193 0.242; O -0.362 -4.371 1.614; O 1.236 -2.875 2.910; O 1.740 0.384 0.981; Si 2.054 0.778 2.513; O 2.564 -0.522 3.405; O 0.699 1.322 3.250; O 3.302 1.839 2.625; O -1.116 1.118 1.279; O -1.439 -0.152 -1.391; O 0.672 1.799 -1.184; O 1.334 -1.144 -1.403; H 1.622 2.000 -1.118; H 3.509 -0.737 3.396; H -1.409 1.953 0.882; H 2.138 -0.662 -1.660; H 2.383 -3.843 0.333; H -1.146 -0.705 -2.132; H 3.280 2.636 2.075; H -0.888 -4.666 0.856; H -0.089 1.354 2.641; H 1.733 -2.049 3.119; H 0.452 1.783 -2.132; H 1.637 -1.969 -0.929", "its_clusters_with_outer_waters": [{"hydrogen_bonds_given_to_the_outer_waters": 9, "hydrogen_bonds_taken_from_them": 5, "ωB97M-V_charge_on_them_e": 0.31, "B3LYP-D4_bonds_to_the_centre_Å": {"O of H₃SiO₄": [2.03, 2.051], "OH": [2.027, 2.041], "H₂O": [2.177, 2.204]}, "ωB97M-V_chemical_potential_less_that_with_no_outer_waters_kJ_per_mol": -26.4}], "the_first_cluster's_B3LYP-D4_atoms_Å": "Sn 0.000 0.000 0.000; O -0.363 -1.793 0.881; Si 0.610 -2.957 1.429; O 1.929 -2.994 0.424; O -0.180 -4.388 1.432; O 1.108 -2.780 2.982; O 1.659 0.280 1.173; Si 1.847 0.781 2.695; O 2.501 -0.409 3.624; O 0.401 1.174 3.359; O 2.889 2.061 2.715; O -1.213 1.007 1.274; O -1.407 -0.240 -1.459; O 0.669 1.833 -0.966; O 1.497 -0.982 -1.285; H 1.547 2.194 -0.660; H 3.408 -0.671 3.319; H -1.562 1.841 0.881; H 1.194 -1.136 -2.221; H 2.820 -3.158 0.835; H -1.017 -0.620 -2.270; H 2.971 2.519 1.846; H -0.891 -4.492 0.744; H -0.335 1.186 2.671; H 1.617 -1.978 3.233; H 0.613 1.886 -1.961; H 1.771 -1.833 -0.849; O 4.280 -3.419 1.668; H 4.997 -3.734 1.097; H 4.610 -2.575 2.046; O 3.017 2.776 0.002; H 3.423 3.557 -0.404; H 3.627 2.023 -0.173; O -2.136 -4.589 -0.423; H -1.788 -4.863 -1.285; H -2.532 -3.692 -0.578; O 4.105 0.227 0.036; H 4.199 -0.312 -0.763; H 3.163 0.111 0.325; O 4.966 -0.822 2.463; H 5.360 -0.057 2.943; H 4.791 -0.474 1.556; O -3.247 -2.112 -0.728; H -3.960 -2.063 -1.381; H -2.591 -1.418 -1.002; O 0.228 3.691 4.568; H 0.876 4.232 4.092; H 0.293 2.806 4.145; O 0.171 1.878 -3.589; H 0.502 2.582 -4.168; H -0.781 2.079 -3.415; O -2.307 2.070 -2.454; H -3.161 1.963 -2.898; H -2.076 1.176 -2.075; O 0.344 -0.869 -3.670; H 0.365 0.098 -3.860; H 0.503 -1.326 -4.509; O 5.463 1.588 3.726; H 4.580 1.864 3.390; H 6.093 2.192 3.305; O -2.295 3.279 0.045; H -1.652 4.003 0.022; H -2.331 2.945 -0.883"}], "run_times": ["a search by a learned potential (OrbMol-v2, with a cheap continuum), with single points by B3LYP-D4 in C-PCM water in PySCF (21 atoms): 160 s on 16 vCPUs (Intel Xeon).", "relaxation of the likeliest forms by B3LYP-D4 in C-PCM water, in PySCF, 3 runs (21 atoms): 282 to 703 s each on 8 vCPUs (AMD EPYC, Intel Xeon).", "a search by a learned potential (OrbMol-v2, with a cheap continuum), with single points and forces by B3LYP-D4 in C-PCM water in PySCF, 3 runs (21 to 27 atoms): 297 to 746 s each on 16 vCPUs (AMD EPYC, Intel Xeon).", "a search by a learned potential (OrbMol-v2, with a cheap continuum), with single points by B3LYP-D4 in C-PCM water in PySCF, 2 runs (3 to 9 atoms): 18 to 60 s each on 8 vCPUs (AMD EPYC).", "relaxation of the likeliest forms by B3LYP-D4 in C-PCM water, in PySCF, 2 runs (3 to 9 atoms): 17 to 154 s each on 4 vCPUs (AMD EPYC).", "vibrations by B3LYP-D4 in C-PCM water, in PySCF, 2 runs (3 to 9 atoms): 5 to 172 s each on 4 vCPUs (AMD EPYC).", "def2-TZVPD single points in PySCF, in four functionals in SMD water, and in ωB97M-V also in C-PCM and a vacuum, 13 runs (3 to 21 atoms): 11 to 1,052 s each on 4 vCPUs (AMD EPYC, Intel Xeon).", "vibrations by B3LYP-D4 in C-PCM water, in PySCF, 3 runs (18 to 27 atoms): 327 to 1,507 s each on 16 vCPUs (AMD EPYC, Intel Xeon).", "a search of outer waters by a learned potential (OrbMol-v2, with a cheap continuum), 5 runs (45 to 63 atoms): 722 to 1,412 s each on 32 vCPUs (AMD EPYC).", "relaxation with outer waters by B3LYP-D4 in C-PCM water, in PySCF, 4 runs (45 to 57 atoms): 342 to 840 s each on 16 vCPUs (AMD EPYC).", "vibrations with outer waters by B3LYP-D4 in C-PCM water, in PySCF, 10 runs (45 to 63 atoms): 1,294 to 3,661 s each on 32 vCPUs (AMD EPYC).", "def2-TZVPD single points in PySCF, in three functionals in SMD water, 2 runs (57 to 63 atoms): 1,051 to 1,996 s each on 32 vCPUs (AMD EPYC, Intel Xeon).", "def2-TZVPD single points in PySCF, in three functionals in SMD water, 3 runs (45 atoms): 561 to 586 s each on 16 vCPUs (AMD EPYC, Intel Xeon).", "relaxation of the likeliest forms by B3LYP-D4 in C-PCM water, in PySCF (27 atoms): 1,005 s on 16 vCPUs (AMD EPYC).", "def2-TZVPD single points in PySCF, in four functionals in SMD water, and in ωB97M-V also in C-PCM and a vacuum, 3 runs (27 atoms): 804 to 1,003 s each on 8 vCPUs (AMD EPYC).", "relaxation with outer waters by B3LYP-D4 in C-PCM water, in PySCF (63 atoms): 1,249 s on 32 vCPUs (Intel Xeon)."]}